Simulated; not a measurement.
{"formula": "Cs", "space_group": "Fm-3m", "property": "the elastic constants, and the bulk, shear and Young's moduli, in a hybrid", "method": {"name": "small strains in a hybrid, starting from the crystal as relaxed in r²SCANh", "program": "dft", "run_in": "r²SCANh", "as_run": ["The DFT code strained the relaxed crystal in r²SCANh. Its stresses are corrected for a coarse k-mesh by runs of r²SCAN. r²SCAN has next to no gap there, so that correction is rough. With unscreened exchange a metal's shear constants may be further off."], "by_quantity": ["elastic constant C₁₁, elastic constant C₁₂, elastic constant C₁₃, elastic constant C₃₃, elastic constant C₄₄, elastic constant C₆₆: r²SCANh; from a calculation that gave no moduli"], "in_general": "The crystal is strained slightly along each independent direction, in the hybrid that relaxed it and its own magnetic order. Each cell's atoms are relaxed on a coarse k-mesh, and r²SCAN's change of stress on a fine one corrects for that, except in a magnetic or correlated insulator, or where a strain nearly closes r²SCAN's gap. The moduli are Hill's means at 0 K. The DFT code relaxes the crystal and each strained cell's atoms, and gives the stresses. Our own scripts combine them and fit the constants.", "caveats": ["Those differ slightly, which adds to the error of any difference between the runs, and can by itself fail a check."]}, "caution": "Some of these results are doubtful; see the notes after them.", "structure": {"cell": {"a": 7.926}, "sites": [["Cs", "4a", 0, 0, 0]], "relaxed_in": "r²SCANh", "starting_structure": "a calculated one from the Materials Project"}, "values": {"bulk_modulus_in_GPa": null, "shear_modulus_in_GPa": null, "Young's_modulus_in_GPa": null}, "notes_on_the_results": {"notes": ["The DFT code strained the relaxed crystal in r²SCANh. Its stresses are corrected for a coarse k-mesh by runs of r²SCAN. r²SCAN has next to no gap there, so that correction is rough. With unscreened exchange a metal's shear constants may be further off.", "Elastic constants in GPa (atoms relaxed under strains of about 2%): C₁₁ = 2.1, C₁₂ = 1.8, C₄₄ = 1.4.", "Hill's mean would give a bulk modulus of 1.9 GPa and a shear modulus of 0.6 GPa. Those may be far off, and don't count as results, since a strain in the proportions ε₁ = ε₂ = −0.5, ε₃ = 1 costs too little to tell whether the crystal is mechanically stable.", "With 512 k-points on the coarse mesh in place of 343, it isn't clearly stable either."], "on_the_method": {"caveats": ["With 512 k-points on the coarse mesh in place of 343, it isn't clearly stable either."]}}, "run_times": {"this_calculation": ["r²SCAN relaxation in a fixed cell for the elastic constants (1 atom, 15×15×15 k-mesh, 1 step): 6 s on 4 vCPUs (AMD EPYC).", "r²SCAN relaxation in a fixed cell for the elastic constants, 2 runs (1 atom, 15×15×15 k-mesh, 1 step): 9 s each on 16 vCPUs.", "r²SCANh relaxation in a fixed cell for the elastic constants, 2 runs (1 atom, 7×7×7 k-mesh, 1 step): 51 to 60 s each on 16 vCPUs (AMD EPYC).", "r²SCAN single point for the elastic constants, 4 runs (1 atom): from 4 s (7×7×7 k-mesh) to 4 s (8×8×8 k-mesh) on 4 vCPUs (AMD EPYC), summing to 16 s.", "r²SCAN single point for the elastic constants, 2 runs (1 atom, 15×15×15 k-mesh): 7 to 8 s each on 4 vCPUs (AMD EPYC).", "r²SCANh single point for the elastic constants, 2 runs (1 atom, 8×8×8 k-mesh): 46 to 60 s each on 16 vCPUs (AMD EPYC).", "Together these used 65 vCPU-minutes."]}}